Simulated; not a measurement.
{"material": "amorphous SiO₂/largely crystalline HfO₂ with an oxide layer of 50% Ag and 50% Y, at 10.9×10¹⁴ cations/cm²", "family": "thinner and thicker dipole layers between amorphous silica and largely crystalline hafnia", "design": {"dopant": "Ag", "codopant": "Y", "share": 50, "cations": 12}, "added_cations_1e14_per_cm2": {"Ag": 5.44, "Y": 5.44}, "method": "Learned potentials made this structure. NEP89 quenched the two films, and PET-MAD relaxed them, and then, with every mass set to 25 u, melted the middle of the stack at 5000 K, held it at 3200 K for 4.5 ps, cooled it to 1400 K in 9 ps and then to 100 K, and relaxed it. r²SCAN at 500 eV (PAW, Γ point, dipole correction) then relaxed it for up to 12 steps, towards 0.12 eV/Å. Atoms tagged 0 stayed where the potentials put them, and those tagged 2 moved as one body. The undoped stacks' and crystalline oxides' values were calculated beforehand in the DFT code, with the same PAW files. A threshold shift is the vacuum step of a blank, which is the same stack with a layer of HfO₂, less this stack's. The blank's layer has as many cations as this one. What HSE06 adds to the blank is taken from a blank with eight. No cell was tested for whether bonds still join the silica to the hafnia.", "check_against_measurements": "At this dose the method failed its check. With La, Al and Y, mean shifts from the blank were 0.37 V off, where predicting no shift gives 0.29, though the three came out in the measured order. From the stack with no layer, which wasn't the check's zero, they were 0.20 V off. The measured values were interpolated or scaled from other doses, and the other elements and quantities are unchecked at this one. No measured shift was compared for Ag. Measured with Y alone, in other stacks: −0.14 V for 0.1 nm of its oxide, and −0.22 V for 0.7 nm (Zheng et al., IEEE Transactions on Electron Devices, 2022).", "limits": "There is no silicon channel, gate metal or fixed charge, and the layer was put at the interface by hand. The potentials have no explicit long-range electrostatics. PET-MAD's energies favour large dipoles more than r²SCAN's do, so it probably exaggerates differences between layers. The slab's free faces can set its gap. The melt's height is fixed by an assumed volume for each oxide, which the added thickness mostly repeats.", "note": "This is one small glass. Its step scatters from glass to glass by 0.6 to 1.2 V, depending on the layer, so only the mean of many is a prediction. A state's shares are as the DFT code divides it among the atoms, and another division would give other shares.", "zero_of_the_shifts": "The blank only adds HfO₂ to HfO₂, which should shift nothing, yet its vacuum step lies 0.41 ± 0.05 V from that of the stack with no layer, for an unknown cause. So the zero of these shifts is unsure by about that much, and those from the blank were mostly more negative than the measured ones.", "threshold_shift_of_all_cells_V": {"mean": -1.019, "standard_error": 0.088, "cells": 117, "mean_from_the_stack_with_no_layer": -0.579}, "r2SCAN": {"vacuum_step_hafnia_less_silica_eV": -1.19, "slab_gap_eV": 2.661, "highest_filled_state_shares": {"Si": 0.02, "O": 0.42, "Hf": 0.0, "Ag": 0.55, "Y": 0.01}, "lowest_empty_state_shares": {"Si": 0.04, "O": 0.4, "Hf": 0.01, "Ag": 0.52, "Y": 0.04}, "threshold_shift_V": -1.393, "largest_force_left_eV_per_angstrom": 0.541, "dopants": {"Ag": {"effective_coordination_number": 3.24, "oxygen_bond_angstrom": 2.307, "share_of_its_oxygens_on_Si": 0.59, "share_of_its_oxygens_on_Hf": 0.41}, "Y": {"effective_coordination_number": 4.72, "oxygen_bond_angstrom": 2.234, "share_of_its_oxygens_on_Si": 0.39, "share_of_its_oxygens_on_Hf": 0.57}}, "Si_O_Si_bridges": 42, "oxygens_on_one_Si": 12, "O_O_bonds": 0}, "structure_from_the_learned_potentials": {"cell_angstrom": [10.5, 10.5, 30.0], "elements": "Si O O O O O Si O O O O O Si Si O Si O O O Si O O O Si O Si Si Si O O Si Si O Si Si Si O O O Si Si O Si O O Si O O O O O Si O Si O O O O Si O Si O Si O O O O O O O O O O O O O O O Hf Hf O O O O O Hf Hf Hf Hf O O O O O O O Hf O Hf Hf O Hf O Hf Hf O O O O O Hf O O O O O O Hf O O O Hf O O Hf Hf O Hf O O Hf O Hf Hf O Hf O O O O O O Hf Hf O O O Ag Ag Ag O O Y O O Y O O Y O Y Ag Ag Ag O Y O Y", "tags": "110111110011111110000100100001110110001000001000001010101010001011100111111222121221212111212211212222212221112112122112121111122212212211122211111111111111111111111111", "positions_angstrom": [[9.677, 2.347, 11.506], [3.256, 5.906, 12.789], [5.498, 1.942, 7.764], [5.704, 7.675, 11.867], [8.253, 1.484, 11.66], [3.687, 7.599, 10.047], [2.483, 6.747, 9.396], [1.469, 7.874, 15.436], [8.62, 5.064, 6.664], [3.021, 6.167, 7.97], [4.089, 9.418, 13.562], [7.006, 4.851, 11.505], [5.022, 8.332, 10.57], [6.248, 4.072, 12.698], [8.932, 5.773, 13.989], [2.152, 5.114, 11.958], [9.174, 6.393, 11.452], [2.45, 4.68, 5.761], [6.457, 4.384, 7.993], [3.416, 8.642, 6.225], [3.221, 0.674, 7.404], [8.227, 5.714, 9.24], [1.993, 8.897, 7.021], [6.089, 3.212, 6.942], [1.476, 0.231, 15.524], [8.752, 9.887, 7.286], [2.376, 6.126, 6.455], [6.188, 8.374, 7.776], [5.011, 3.895, 5.938], [3.82, 1.915, 9.932], [3.718, 2.525, 11.451], [4.602, 10.448, 12.435], [9.232, 0.253, 5.987], [8.408, 5.147, 10.741], [7.472, 1.329, 13.075], [0.744, 7.982, 7.548], [3.233, 3.182, 7.757], [9.786, 8.64, 7.459], [1.142, 7.626, 9.084], [7.53, 5.58, 7.78], [8.826, 3.444, 6.565], [0.48, 1.343, 7.604], [0.002, 1.269, 6.044], [3.533, 9.895, 5.195], [2.035, 5.609, 10.421], [3.462, 3.5, 6.157], [7.404, 2.807, 6.094], [4.726, 8.61, 7.158], [8.807, 0.345, 8.605], [3.287, 2.171, 5.25], [2.078, 5.305, 17.287], [3.953, 1.818, 8.306], [2.482, 3.509, 11.765], [2.821, 0.724, 5.798], [5.06, 3.295, 11.924], [9.991, 2.781, 5.638], [3.577, 1.245, 12.492], [9.069, 2.975, 8.107], [9.974, 6.322, 12.91], [6.768, 6.92, 7.358], [9.789, 1.638, 8.664], [0.836, 6.633, 6.617], [1.905, 9.297, 16.147], [7.237, 9.408, 7.112], [4.601, 9.864, 10.938], [10.382, 1.734, 10.155], [10.44, 2.248, 12.878], [3.229, 7.18, 5.544], [1.272, 0.677, 5.284], [9.309, 3.847, 10.959], [5.927, 5.042, 13.955], [6.137, 8.462, 9.386], [0.868, 5.39, 20.992], [8.8, 5.344, 21.174], [6.489, 0.619, 19.776], [10.032, 5.322, 24.756], [1.974, 5.327, 24.795], [7.543, 3.579, 22.987], [7.542, 8.927, 19.356], [0.826, 0.072, 24.376], [8.657, 7.12, 19.105], [10.069, 3.571, 22.799], [1.976, 8.821, 24.795], [6.701, 5.005, 17.1], [4.776, 5.333, 24.737], [10.095, 0.016, 20.588], [3.407, 8.826, 23.261], [10.077, 3.77, 20.695], [2.266, 5.307, 19.498], [3.54, 8.78, 21.171], [4.778, 1.833, 24.739], [0.872, 6.853, 18.995], [10.068, 7.073, 22.799], [4.817, 7.078, 22.779], [9.367, 1.88, 21.08], [8.941, 10.387, 18.976], [8.66, 5.329, 23.283], [3.487, 7.137, 19.111], [8.659, 1.829, 23.283], [0.827, 7.074, 24.378], [7.545, 7.081, 22.988], [6.068, 0.081, 24.371], [4.776, 8.83, 24.735], [2.175, 8.915, 19.51], [0.828, 3.573, 24.378], [2.288, 0.073, 22.977], [4.816, 3.576, 22.782], [6.168, 7.217, 18.857], [5.402, 1.746, 16.765], [3.624, 5.304, 21.09], [6.069, 3.58, 24.37], [8.509, 2.451, 16.785], [6.092, 8.777, 20.827], [7.216, 5.331, 24.8], [3.926, 9.924, 18.928], [2.291, 3.576, 22.98], [10.032, 8.829, 24.755], [0.764, 6.711, 16.968], [6.498, 3.186, 19.2], [1.978, 1.822, 24.795], [4.033, 1.853, 21.03], [6.069, 7.081, 24.368], [6.12, 5.367, 20.586], [9.096, 4.156, 18.949], [4.947, 7.086, 20.606], [7.396, 5.337, 18.973], [0.747, 8.675, 20.871], [3.408, 1.826, 23.263], [7.219, 1.832, 24.805], [7.541, 0.082, 22.989], [5.002, 3.622, 20.488], [7.216, 8.832, 24.801], [3.407, 5.328, 23.263], [4.865, 10.465, 20.645], [2.288, 7.076, 22.976], [8.659, 8.832, 23.282], [8.792, 8.834, 21.127], [1.123, 3.494, 19.305], [1.358, 0.309, 19.691], [4.816, 0.079, 22.782], [10.036, 1.823, 24.752], [10.067, 0.069, 22.796], [10.043, 7.03, 20.657], [6.953, 1.407, 17.941], [8.213, 0.528, 14.231], [0.013, 7.843, 13.041], [3.868, 4.044, 18.843], [2.804, 1.789, 18.794], [9.974, 1.15, 15.589], [9.401, 9.451, 13.646], [7.154, 2.921, 13.528], [3.514, 9.525, 16.227], [3.806, 1.079, 15.403], [1.306, 8.875, 17.609], [4.563, 6.687, 15.951], [7.937, 4.486, 15.394], [6.034, 0.582, 12.851], [3.076, 3.076, 15.58], [4.298, 4.585, 16.68], [6.691, 9.726, 17.614], [4.922, 8.34, 17.419], [7.875, 8.317, 11.652], [2.001, 8.708, 13.156], [1.405, 2.916, 14.235], [0.734, 5.286, 12.729], [4.71, 6.994, 13.788], [9.874, 5.342, 16.527], [10.457, 3.456, 17.436]]}, "structure_after_r2SCAN": {"cell_angstrom": [10.5, 10.5, 30.0], "elements": "Si O O O O O Si O O O O O Si Si O Si O O O Si O O O Si O Si Si Si O O Si Si O Si Si Si O O O Si Si O Si O O Si O O O O O Si O Si O O O O Si O Si O Si O O O O O O O O O O O O O O O Hf Hf O O O O O Hf Hf Hf Hf O O O O O O O Hf O Hf Hf O Hf O Hf Hf O O O O O Hf O O O O O O Hf O O O Hf O O Hf Hf O Hf O O Hf O Hf Hf O Hf O O O O O O Hf Hf O O O Ag Ag Ag O O Y O O Y O O Y O Y Ag Ag Ag O Y O Y", "tags": "110111110011111110000100100001110110001000001000001010101010001011100111111222121221212111212211212222212221112112122112121111122212212211122211111111111111111111111111", "positions_angstrom": [[9.599, 2.327, 11.524], [3.257, 5.672, 12.738], [5.498, 1.942, 7.764], [5.669, 7.675, 11.836], [8.198, 1.384, 11.666], [3.677, 7.677, 10.038], [2.498, 6.785, 9.39], [2.555, 7.852, 14.827], [8.62, 5.064, 6.664], [3.021, 6.167, 7.97], [3.757, 9.224, 13.014], [6.897, 4.942, 11.58], [5.046, 8.381, 10.536], [6.105, 4.088, 12.703], [8.78, 5.347, 13.821], [2.089, 5.044, 11.89], [9.165, 6.372, 11.485], [2.45, 4.68, 5.761], [6.457, 4.384, 7.993], [3.416, 8.642, 6.225], [3.221, 0.674, 7.404], [8.171, 5.715, 9.274], [1.993, 8.897, 7.021], [6.089, 3.212, 6.942], [1.644, -0.075, 14.619], [8.752, 9.887, 7.286], [2.376, 6.126, 6.455], [6.188, 8.374, 7.776], [5.011, 3.895, 5.938], [3.791, 1.879, 9.89], [3.652, 2.527, 11.364], [4.471, 10.444, 12.296], [9.232, 0.253, 5.987], [8.309, 5.156, 10.788], [7.379, 1.273, 13.047], [0.744, 7.982, 7.548], [3.233, 3.182, 7.757], [9.786, 8.64, 7.459], [1.151, 7.662, 9.088], [7.53, 5.58, 7.78], [8.826, 3.444, 6.565], [0.48, 1.343, 7.604], [0.002, 1.269, 6.044], [3.533, 9.895, 5.195], [2.016, 5.642, 10.388], [3.462, 3.5, 6.157], [7.404, 2.807, 6.094], [4.726, 8.61, 7.158], [8.807, 0.345, 8.605], [3.287, 2.171, 5.25], [2.762, 5.462, 16.809], [3.953, 1.818, 8.306], [2.352, 3.439, 11.61], [2.821, 0.724, 5.798], [4.986, 3.288, 11.84], [9.991, 2.781, 5.638], [3.478, 1.236, 12.344], [9.069, 2.975, 8.107], [9.876, 6.145, 12.986], [6.768, 6.92, 7.358], [9.789, 1.638, 8.664], [0.836, 6.633, 6.617], [2.654, 9.437, 15.376], [7.237, 9.408, 7.112], [4.802, 9.97, 10.805], [10.339, 1.74, 10.176], [10.359, 2.322, 12.907], [3.229, 7.18, 5.544], [1.272, 0.677, 5.284], [9.122, 3.792, 10.964], [5.623, 4.874, 14.017], [6.166, 8.406, 9.372], [1.485, 5.729, 20.459], [9.401, 5.655, 20.602], [7.123, 0.907, 19.486], [10.62, 5.653, 24.213], [2.563, 5.658, 24.252], [8.131, 3.91, 22.444], [8.08, 9.196, 18.916], [1.415, 0.403, 23.833], [9.283, 7.467, 18.604], [10.657, 3.902, 22.256], [2.564, 9.152, 24.252], [7.298, 5.229, 16.818], [5.364, 5.664, 24.194], [10.69, 0.341, 20.048], [3.995, 9.157, 22.718], [10.724, 4.086, 20.125], [2.924, 5.601, 19.0], [4.083, 9.13, 20.606], [5.366, 2.164, 24.196], [1.509, 7.146, 18.408], [10.657, 7.404, 22.256], [5.406, 7.409, 22.236], [9.991, 2.204, 20.506], [9.454, 10.79, 18.437], [9.248, 5.66, 22.74], [4.109, 7.46, 18.585], [9.247, 2.16, 22.74], [1.415, 7.405, 23.835], [8.133, 7.412, 22.445], [6.656, 0.412, 23.828], [5.365, 9.162, 24.192], [2.745, 9.218, 18.9], [1.416, 3.904, 23.835], [2.877, 0.404, 22.434], [5.405, 3.908, 22.24], [6.801, 7.551, 18.38], [6.601, 2.493, 16.358], [4.23, 5.647, 20.59], [6.657, 3.911, 23.827], [9.454, 2.543, 16.562], [6.634, 9.086, 20.344], [7.805, 5.662, 24.257], [4.485, 10.296, 18.357], [2.879, 3.908, 22.438], [10.62, 9.16, 24.212], [1.523, 6.905, 16.363], [7.335, 3.462, 18.964], [2.566, 2.154, 24.252], [4.596, 2.176, 20.479], [6.657, 7.412, 23.824], [6.73, 5.708, 20.131], [9.852, 4.53, 18.364], [5.536, 7.384, 20.098], [8.102, 5.65, 18.605], [1.34, 9.0, 20.289], [3.996, 2.157, 22.72], [7.807, 2.164, 24.262], [8.129, 0.414, 22.446], [5.684, 3.918, 20.037], [7.804, 9.163, 24.258], [3.995, 5.659, 22.72], [5.389, 10.796, 20.132], [2.876, 7.407, 22.433], [9.247, 9.163, 22.739], [9.388, 9.188, 20.577], [1.839, 3.777, 18.861], [1.875, 0.59, 19.022], [5.404, 0.41, 22.239], [10.624, 2.154, 24.209], [10.655, 0.4, 22.253], [10.693, 7.338, 20.1], [7.895, 1.674, 17.807], [8.09, 0.578, 14.288], [-0.233, 7.627, 13.527], [4.594, 4.358, 18.411], [3.397, 2.047, 17.972], [10.473, 0.929, 15.496], [9.173, 9.344, 13.95], [7.001, 2.855, 13.457], [4.204, 9.966, 15.551], [5.101, 1.483, 15.261], [2.114, 9.06, 16.892], [5.121, 6.978, 15.701], [8.271, 4.019, 15.33], [5.844, 0.562, 13.023], [3.587, 2.858, 15.584], [5.066, 4.873, 16.268], [7.203, 10.125, 17.238], [5.483, 8.652, 16.978], [7.793, 8.147, 11.936], [1.438, 8.954, 12.669], [1.813, 2.485, 14.063], [0.7, 5.248, 12.68], [4.422, 7.143, 13.652], [10.685, 5.55, 15.927], [11.397, 3.762, 16.872]]}, "run_times": ["melt and quench of 2 cells with the learned potential PET-MAD, 64 runs (168 atoms): 2,908 to 5,626 s each on 4 vCPUs (AMD EPYC, Intel Xeon).", "r²SCAN relaxation, 120 runs (168 atoms): 112 to 866 s each on 16 vCPUs (AMD EPYC, Intel Xeon).", "HSE06 single point, 4 runs (168 atoms): 666 to 1,757 s each on 16 vCPUs (AMD EPYC, Intel Xeon)."]}